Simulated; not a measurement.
{"material": "amorphous B₀.₆Al₀.₄O₁.₅ on Si", "family": "amorphous insulators on silicon, germanium and other cubic channels", "design": {"channel": "Si", "host": "B", "guest": "Al", "share": 0.4, "nitrogen": 0}, "what": "one periodic stack of amorphous B₀.₆Al₀.₄O₁.₅ and Si(001), with two interfaces", "formula": "Al23B35O103Si88", "method": "A stack is periodic, with two abrupt interfaces on Si(001), and has no native oxide, interlayer, hydrogen or fixed charge. The insulator has just enough extra anions to take the electrons of the faces' cut bonds. The insulator was melted and quenched between the faces by the learned potential PET-MAD, with every mass set to 25 u, under restraints that keep the channel whole, its back bonds free of anions, the anions apart and the film unpolarised. Then r²SCAN relaxed it for up to about eight steps at one k-point, with the channel's inner planes held, and lined up the two sides by the potentials at their atoms. The insulator's edges are medians over 6 cells of the glass alone, which PET-MAD quenched and r²SCAN relaxed. They are from PBE0 with 1/ε∞ of exact exchange, in one snapshot of PET-MAD's zero-point and 300 K vibrations. The channel's edges are HSE06's at r²SCAN's lattice, with the valence edge raised as spin–orbit coupling raises r²SCAN's. The code is our DFT code, but for the channel's lattice and spin–orbit shift and the glass's ε∞, which are VASP's.", "check_against_measurements": {"summary": "This method failed its check, against internal photoemission from one group on 12 channels and photoemission from seven groups on silicon. Between channels, a change in the insulator's conduction edge over the channel's valence edge was 0.68 eV off (root mean square), where 0.5 was allowed and predicting no change gives 0.70. A change of insulator was 0.69 eV off for electrons, against 0.64, and 0.87 for holes, against 0.92. Without silica, both were about twice as far off as predicting no change. Against internal photoemission, the conduction edges of insulators other than silica lay 0.5 eV too low on silicon, on average, and 0.5 eV too high on germanium. Barriers for holes were 0.7 eV too high on average, and Al₂O₃'s and HfO₂'s on silicon 0.9 to 2.3 eV too high. Nine of the alloy channels weren't compared, SiGe among them. The channel's gap, which the barrier for electrons subtracts, is unchecked, as are the density, the permittivity and the bonds.", "properties": {}}, "caveats": ["The potential feels no long-range field, and it sets where the ions near the interface end up, and so the interface's dipole. Melting eight pairs again in r²SCAN moved their mean barriers by up to 0.7 eV, and the standard errors leave that out.", "A stack has a gap if r²SCAN gives it over 0.3 eV at its one k-point. The others are averaged in, and the mean is unsound if they are the majority.", "By our own rule, a cell is partly crystallised if its cations' strongest Bragg peak is over half a perfect crystal's. Glassy ones have 0.15 to 0.4 of it, and some lie between.", "The hybrid's gaps of these glasses can miss those of real films by about 2 eV either way. Silica's is 9.9 eV against a measured 8.9 (Afanas'ev and Stesmans, 2000)."], "this_stack": {"electron_barrier_ev": 3.126, "hole_barrier_ev": 4.577, "r2scan_gap_at_one_k_point_ev": 0.692}, "mean_of_all_stacks": {"electron_barrier_ev": 2.439, "hole_barrier_ev": 5.264, "percent_with_a_gap": 90.0}, "partly_crystallised": false, "strongest_bragg_peak_of_the_cations": 0.216, "mean_atom_of_the_channel_faces": {"bonds_to_insulator_anions": 1.938, "bonds_to_insulator_cations": 0.0, "bonds_along_the_face": 0.0, "share_with_under_four_bonds": 0.062}, "largest_force_left_ev_angstrom": 0.045, "quench_ps": 14.1, "structure_from_learned_potential": {"lattice_angstrom": [[10.88, 0.0, 0.0], [0.0, 10.88, 0.0], [0.0, 0.0, 33.624]], "sites_fractional": [["Si", 0.0121, 0.0257, 0.4089], ["Si", 0.2277, 0.2286, 0.405], ["Si", 0.0274, 0.5315, 0.412], ["Si", 0.2338, 0.7417, 0.4032], ["Si", 0.5164, 0.0181, 0.4012], ["Si", 0.7151, 0.218, 0.3923], ["Si", 0.5162, 0.5249, 0.4029], ["Si", 0.7286, 0.7224, 0.3994], ["Si", 0.1232, 0.381, 0.3683], ["Si", 0.3717, 0.1268, 0.3638], ["Si", 0.1158, 0.8798, 0.3661], ["Si", 0.3732, 0.6296, 0.3633], ["Si", 0.6194, 0.3814, 0.3625], ["Si", 0.8793, 0.1227, 0.3629], ["Si", 0.6246, 0.8736, 0.3627], ["Si", 0.8809, 0.6179, 0.3654], ["Si", 0.0019, 0.2569, 0.3247], ["Si", 0.2472, 0.9981, 0.3243], ["Si", 0.9981, 0.7504, 0.3245], ["Si", 0.2492, 0.4983, 0.3247], ["Si", 0.4965, 0.2495, 0.3231], ["Si", 0.7504, 0.9982, 0.323], ["Si", 0.4983, 0.7514, 0.3227], ["Si", 0.7546, 0.4989, 0.3236], ["Si", 0.125, 0.125, 0.2831], ["Si", 0.375, 0.375, 0.2831], ["Si", 0.125, 0.625, 0.2831], ["Si", 0.375, 0.875, 0.2831], ["Si", 0.625, 0.125, 0.2831], ["Si", 0.875, 0.375, 0.2831], ["Si", 0.625, 0.625, 0.2831], ["Si", 0.875, 0.875, 0.2831], ["Si", 0.0, 0.0, 0.2427], ["Si", 0.25, 0.25, 0.2427], ["Si", 0.0, 0.5, 0.2427], ["Si", 0.25, 0.75, 0.2427], ["Si", 0.5, 0.0, 0.2427], ["Si", 0.75, 0.25, 0.2427], ["Si", 0.5, 0.5, 0.2427], ["Si", 0.75, 0.75, 0.2427], ["Si", 0.125, 0.375, 0.2022], ["Si", 0.375, 0.125, 0.2022], ["Si", 0.125, 0.875, 0.2022], ["Si", 0.375, 0.625, 0.2022], ["Si", 0.625, 0.375, 0.2022], ["Si", 0.875, 0.125, 0.2022], ["Si", 0.625, 0.875, 0.2022], ["Si", 0.875, 0.625, 0.2022], ["Si", 0.0, 0.25, 0.1618], ["Si", 0.25, 0.0, 0.1618], ["Si", 0.0, 0.75, 0.1618], ["Si", 0.25, 0.5, 0.1618], ["Si", 0.5, 0.25, 0.1618], ["Si", 0.75, 0.0, 0.1618], ["Si", 0.5, 0.75, 0.1618], ["Si", 0.75, 0.5, 0.1618], ["Si", 0.125, 0.125, 0.1213], ["Si", 0.375, 0.375, 0.1213], ["Si", 0.125, 0.625, 0.1213], ["Si", 0.375, 0.875, 0.1213], ["Si", 0.625, 0.125, 0.1213], ["Si", 0.875, 0.375, 0.1213], ["Si", 0.625, 0.625, 0.1213], ["Si", 0.875, 0.875, 0.1213], ["Si", 0.0007, 0.0043, 0.08], ["Si", 0.2475, 0.2482, 0.0797], ["Si", 0.0022, 0.4999, 0.0809], ["Si", 0.2461, 0.7514, 0.0804], ["Si", 0.4999, 0.0044, 0.0806], ["Si", 0.7444, 0.2507, 0.0804], ["Si", 0.4962, 0.5044, 0.0813], ["Si", 0.7522, 0.7445, 0.083], ["Si", 0.1196, 0.3725, 0.0391], ["Si", 0.3767, 0.1304, 0.0379], ["Si", 0.1284, 0.8818, 0.0388], ["Si", 0.3648, 0.6207, 0.04], ["Si", 0.6172, 0.3794, 0.0409], ["Si", 0.8701, 0.1264, 0.0399], ["Si", 0.6257, 0.8671, 0.0449], ["Si", 0.876, 0.6243, 0.0413], ["Si", 0.9694, 0.2735, 0.9992], ["Si", 0.2842, 0.9753, 0.9983], ["Si", 0.9803, 0.7725, 0.0027], ["Si", 0.2523, 0.4845, 0.9973], ["Si", 0.469, 0.2893, 0.9983], ["Si", 0.768, 0.9684, 0.005], ["Si", 0.484, 0.7608, 0.0047], ["Si", 0.7657, 0.4801, 0.0022], ["O", 0.8085, 0.3458, 0.7323], ["O", 0.1883, 0.3923, 0.691], ["O", 0.4555, 0.4575, 0.4403], ["B", 0.3601, 0.2302, 0.5822], ["O", 0.4523, 0.5491, 0.8049], ["O", 0.3818, 0.8625, 0.9914], ["O", 0.147, 0.3438, 0.4997], ["B", 0.2076, 0.3925, 0.7295], ["O", 0.1021, 0.3493, 0.7549], ["B", 0.6631, 0.6606, 0.9541], ["O", 0.9447, 0.4369, 0.6839], ["O", 0.2801, 0.2718, 0.4476], ["O", 0.6673, 0.7029, 0.7817], ["B", 0.2871, 0.7241, 0.7333], ["B", 0.0136, 0.015, 0.8956], ["Al", 0.3656, 0.8899, 0.6729], ["O", 0.6549, 0.9755, 0.7995], ["O", 0.1461, 0.3203, 0.9111], ["B", 0.7548, 0.4669, 0.849], ["O", 0.7186, 0.7218, 0.5011], ["O", 0.4621, 0.0194, 0.928], ["Al", 0.4753, 0.6481, 0.675], ["O", 0.4909, 0.9129, 0.702], ["B", 0.0858, 0.1103, 0.6814], ["B", 0.9992, 0.4491, 0.5919], ["B", 0.2622, 0.3339, 0.4826], ["O", 0.7114, 0.1465, 0.9072], ["B", 0.1155, 0.3287, 0.7919], ["B", 0.5044, 0.7168, 0.8554], ["O", 0.102, 0.9956, 0.6953], ["O", 0.1348, 0.6364, 0.416], ["O", 0.6998, 0.9421, 0.8801], ["O", 0.705, 0.5446, 0.9632], ["O", 0.0727, 0.3698, 0.6129], ["Al", 0.4353, 0.5109, 0.7548], ["O", 0.7644, 0.304, 0.5584], ["O", 0.2965, 0.8091, 0.4408], ["B", 0.4288, 0.1871, 0.8436], ["B", 0.3701, 0.8911, 0.4608], ["B", 0.8016, 0.6641, 0.5252], ["O", 0.3611, 0.3873, 0.9833], ["O", 0.2445, 0.8292, 0.7092], ["Al", 0.141, 0.7976, 0.7946], ["B", 0.4206, 0.8327, 0.5271], ["O", 0.7358, 0.7346, 0.9329], ["O", 0.2108, 0.8941, 0.8282], ["B", 0.076, 0.6079, 0.9439], ["O", 0.4532, 0.9603, 0.4397], ["B", 0.8549, 0.2188, 0.5415], ["B", 0.1799, 0.6802, 0.543], ["O", 0.252, 0.2341, 0.562], ["B", 0.0763, 0.2256, 0.9221], ["O", 0.2539, 0.0198, 0.953], ["Al", 0.8434, 0.1879, 0.7149], ["O", 0.3559, 0.2007, 0.6225], ["B", 0.9892, 0.7952, 0.5332], ["O", 0.6937, 0.3791, 0.8674], ["O", 0.9232, 0.6807, 0.5277], ["O", 0.3902, 0.7528, 0.6445], ["B", 0.2007, 0.9272, 0.866], ["O", 0.6887, 0.0043, 0.9671], ["O", 0.4832, 0.5159, 0.6465], ["B", 0.5359, 0.5152, 0.6108], ["B", 0.5466, 0.2692, 0.7892], ["O", 0.357, 0.3954, 0.4991], ["B", 0.1371, 0.9053, 0.7212], ["O", 0.4117, 0.6408, 0.8664], ["B", 0.2785, 0.1222, 0.6407], ["O", 0.6243, 0.6629, 0.8505], ["B", 0.8645, 0.449, 0.7123], ["Al", 0.8602, 0.0052, 0.4945], ["Al", 0.7691, 0.4556, 0.5783], ["O", 0.7203, 0.933, 0.4817], ["O", 0.3005, 0.0038, 0.6463], ["O", 0.661, 0.2333, 0.8047], ["O", 0.5429, 0.2388, 0.9607], ["O", 0.1639, 0.1692, 0.6552], ["O", 0.1249, 0.1232, 0.4127], ["O", 0.8589, 0.5198, 0.8639], ["O", 0.7342, 0.1604, 0.6806], ["O", 0.1042, 0.7828, 0.5476], ["O", 0.8789, 0.8762, 0.9886], ["Al", 0.5916, 0.1004, 0.9416], ["O", 0.0527, 0.1321, 0.8949], ["Al", 0.1106, 0.2959, 0.5545], ["O", 0.1714, 0.616, 0.5082], ["O", 0.1726, 0.5448, 0.9601], ["O", 0.9899, 0.4941, 0.4565], ["O", 0.8948, 0.4997, 0.6047], ["O", 0.4144, 0.853, 0.5664], ["O", 0.0308, 0.709, 0.8193], ["Al", 0.6158, 0.2598, 0.5848], ["O", 0.8124, 0.1454, 0.5128], ["O", 0.7145, 0.5075, 0.809], ["O", 0.0811, 0.8834, 0.7549], ["Al", 0.074, 0.496, 0.5017], ["O", 0.3007, 0.4628, 0.8502], ["O", 0.5107, 0.6073, 0.5826], ["O", 0.3775, 0.6469, 0.7187], ["O", 0.4793, 0.733, 0.5114], ["O", 0.8879, 0.9864, 0.9039], ["O", 0.8554, 0.8429, 0.8158], ["O", 0.4706, 0.2553, 0.5655], ["O", 0.949, 0.0055, 0.4503], ["B", 0.932, 0.7636, 0.8335], ["O", 0.8048, 0.1173, 0.8482], ["Al", 0.6932, 0.6709, 0.725], ["O", 0.6666, 0.1464, 0.6142], ["O", 0.5483, 0.6978, 0.9659], ["B", 0.6558, 0.6254, 0.8134], ["Al", 0.5725, 0.6197, 0.5305], ["B", 0.9269, 0.6025, 0.8844], ["Al", 0.0618, 0.3381, 0.6649], ["B", 0.7407, 0.8172, 0.4736], ["O", 0.7421, 0.8334, 0.7285], ["O", 0.6236, 0.7138, 0.679], ["B", 0.3855, 0.546, 0.8399], ["O", 0.8996, 0.7305, 0.8749], ["O", 0.552, 0.4884, 0.5029], ["O", 0.7933, 0.7785, 0.4384], ["O", 0.62, 0.1245, 0.4137], ["O", 0.4881, 0.8355, 0.8481], ["B", 0.4577, 0.4474, 0.4817], ["O", 0.0835, 0.9194, 0.8846], ["O", 0.301, 0.9674, 0.886], ["Al", 0.7402, 0.851, 0.78], ["O", 0.701, 0.9655, 0.651], ["O", 0.4381, 0.2315, 0.8051], ["O", 0.1197, 0.3029, 0.8279], ["O", 0.3063, 0.4214, 0.7502], ["Al", 0.7594, 0.1022, 0.7976], ["O", 0.8675, 0.379, 0.9867], ["O", 0.8085, 0.5531, 0.729], ["O", 0.3377, 0.2131, 0.8675], ["O", 0.9338, 0.901, 0.5254], ["O", 0.0296, 0.7121, 0.9609], ["Al", 0.5753, 0.9631, 0.8464], ["O", 0.7339, 0.5808, 0.5474], ["O", 0.5814, 0.5478, 0.7321], ["Al", 0.6886, 0.441, 0.754], ["O", 0.0176, 0.5682, 0.9094], ["Al", 0.3827, 0.7212, 0.5929], ["O", 0.5509, 0.3532, 0.7603], ["Al", 0.8038, 0.8376, 0.903], ["B", 0.7795, 0.0527, 0.8855], ["B", 0.341, 0.0041, 0.9224], ["O", 0.6246, 0.4265, 0.6008], ["Al", 0.6767, 0.2238, 0.8611], ["O", 0.9721, 0.218, 0.5541], ["Al", 0.2306, 0.3327, 0.8674], ["O", 0.3611, 0.9092, 0.5002], ["O", 0.8498, 0.1022, 0.7577], ["B", 0.7001, 0.0903, 0.6484], ["O", 0.2572, 0.6492, 0.5727], ["O", 0.0234, 0.2125, 0.9591], ["Al", 0.6392, 0.8792, 0.6879], ["O", 0.6234, 0.6239, 0.4142], ["O", 0.2422, 0.7023, 0.769], ["O", 0.9921, 0.1933, 0.6899], ["O", 0.0339, 0.4514, 0.5518], ["O", 0.5343, 0.1207, 0.8566]]}, "structure_after_r2scan": {"lattice_angstrom": [[10.88, 0.0, 0.0], [0.0, 10.88, 0.0], [0.0, 0.0, 33.624]], "sites_fractional": [["Si", 0.0116, 0.0227, 0.4057], ["Si", 0.2252, 0.2241, 0.4053], ["Si", 0.0279, 0.5314, 0.4113], ["Si", 0.2317, 0.7418, 0.4028], ["Si", 0.5147, 0.0168, 0.4012], ["Si", 0.7101, 0.2162, 0.3909], ["Si", 0.5098, 0.524, 0.4011], ["Si", 0.7268, 0.7174, 0.4018], ["Si", 0.1242, 0.38, 0.3691], ["Si", 0.3701, 0.1252, 0.3639], ["Si", 0.1166, 0.8787, 0.3649], ["Si", 0.3704, 0.6319, 0.3626], ["Si", 0.6173, 0.3824, 0.3619], ["Si", 0.8785, 0.1253, 0.362], ["Si", 0.6269, 0.8723, 0.3648], ["Si", 0.88, 0.6192, 0.3663], ["Si", 0.0029, 0.2582, 0.3243], ["Si", 0.2474, 0.9974, 0.3236], ["Si", 0.9974, 0.7495, 0.3241], ["Si", 0.2483, 0.498, 0.3245], ["Si", 0.4954, 0.2472, 0.3229], ["Si", 0.7486, 0.997, 0.3232], ["Si", 0.5, 0.7525, 0.323], ["Si", 0.7549, 0.4996, 0.3235], ["Si", 0.125, 0.125, 0.2831], ["Si", 0.375, 0.375, 0.2831], ["Si", 0.125, 0.625, 0.2831], ["Si", 0.375, 0.875, 0.2831], ["Si", 0.625, 0.125, 0.2831], ["Si", 0.875, 0.375, 0.2831], ["Si", 0.625, 0.625, 0.2831], ["Si", 0.875, 0.875, 0.2831], ["Si", 0.0, 0.0, 0.2427], ["Si", 0.25, 0.25, 0.2427], ["Si", 0.0, 0.5, 0.2427], ["Si", 0.25, 0.75, 0.2427], ["Si", 0.5, 0.0, 0.2427], ["Si", 0.75, 0.25, 0.2427], ["Si", 0.5, 0.5, 0.2427], ["Si", 0.75, 0.75, 0.2427], ["Si", 0.125, 0.375, 0.2022], ["Si", 0.375, 0.125, 0.2022], ["Si", 0.125, 0.875, 0.2022], ["Si", 0.375, 0.625, 0.2022], ["Si", 0.625, 0.375, 0.2022], ["Si", 0.875, 0.125, 0.2022], ["Si", 0.625, 0.875, 0.2022], ["Si", 0.875, 0.625, 0.2022], ["Si", 0.0, 0.25, 0.1618], ["Si", 0.25, 0.0, 0.1618], ["Si", 0.0, 0.75, 0.1618], ["Si", 0.25, 0.5, 0.1618], ["Si", 0.5, 0.25, 0.1618], ["Si", 0.75, 0.0, 0.1618], ["Si", 0.5, 0.75, 0.1618], ["Si", 0.75, 0.5, 0.1618], ["Si", 0.125, 0.125, 0.1213], ["Si", 0.375, 0.375, 0.1213], ["Si", 0.125, 0.625, 0.1213], ["Si", 0.375, 0.875, 0.1213], ["Si", 0.625, 0.125, 0.1213], ["Si", 0.875, 0.375, 0.1213], ["Si", 0.625, 0.625, 0.1213], ["Si", 0.875, 0.875, 0.1213], ["Si", 0.0029, 0.0026, 0.0797], ["Si", 0.2496, 0.2468, 0.0797], ["Si", 0.0036, 0.4987, 0.0812], ["Si", 0.2496, 0.7493, 0.08], ["Si", 0.5011, 0.0035, 0.0808], ["Si", 0.7483, 0.2473, 0.0804], ["Si", 0.4989, 0.5023, 0.0813], ["Si", 0.7533, 0.7438, 0.0831], ["Si", 0.1232, 0.3727, 0.0393], ["Si", 0.3797, 0.1293, 0.0376], ["Si", 0.1315, 0.8798, 0.0384], ["Si", 0.3721, 0.6208, 0.0393], ["Si", 0.6216, 0.3763, 0.0417], ["Si", 0.8755, 0.1257, 0.0386], ["Si", 0.6295, 0.869, 0.0453], ["Si", 0.8776, 0.6229, 0.0416], ["Si", 0.975, 0.2757, 0.9986], ["Si", 0.2882, 0.9737, 0.9984], ["Si", 0.9835, 0.7687, 0.0031], ["Si", 0.2596, 0.4823, 0.9983], ["Si", 0.4762, 0.2866, 0.9984], ["Si", 0.7728, 0.9664, 0.0048], ["Si", 0.4919, 0.763, 0.0044], ["Si", 0.7682, 0.4785, 0.0033], ["O", 0.8352, 0.3354, 0.7302], ["O", 0.215, 0.3617, 0.6839], ["O", 0.445, 0.4585, 0.4384], ["B", 0.3577, 0.213, 0.5738], ["O", 0.4696, 0.5339, 0.8002], ["O", 0.3875, 0.8625, 0.9913], ["O", 0.1441, 0.3426, 0.4978], ["B", 0.2394, 0.3687, 0.7219], ["O", 0.1403, 0.3195, 0.7491], ["B", 0.6708, 0.66, 0.9536], ["O", 0.977, 0.4233, 0.6827], ["O", 0.2817, 0.2644, 0.4479], ["O", 0.6927, 0.692, 0.7783], ["B", 0.3126, 0.7174, 0.7319], ["B", 0.0233, 0.0102, 0.8947], ["Al", 0.3893, 0.8837, 0.6712], ["O", 0.6725, 0.9624, 0.7968], ["O", 0.1592, 0.3147, 0.907], ["B", 0.7754, 0.4563, 0.8462], ["O", 0.7087, 0.7259, 0.5095], ["O", 0.4688, 0.0208, 0.9275], ["Al", 0.4969, 0.6426, 0.6716], ["O", 0.5162, 0.903, 0.6999], ["B", 0.0982, 0.091, 0.6769], ["B", 0.9913, 0.4261, 0.5899], ["B", 0.2609, 0.3317, 0.4815], ["O", 0.7186, 0.1368, 0.9048], ["B", 0.1436, 0.3065, 0.7866], ["B", 0.5222, 0.7021, 0.8511], ["O", 0.1208, 0.979, 0.6917], ["O", 0.135, 0.6361, 0.4174], ["O", 0.7127, 0.9307, 0.878], ["O", 0.6989, 0.5428, 0.9658], ["O", 0.0762, 0.3517, 0.6084], ["Al", 0.4609, 0.4993, 0.7499], ["O", 0.759, 0.2808, 0.5548], ["O", 0.2916, 0.8096, 0.441], ["B", 0.4434, 0.1767, 0.8389], ["B", 0.3668, 0.8907, 0.4604], ["B", 0.7988, 0.6542, 0.5269], ["O", 0.3671, 0.3844, 0.9839], ["O", 0.27, 0.8224, 0.708], ["Al", 0.1614, 0.7874, 0.7929], ["B", 0.4212, 0.8268, 0.5253], ["O", 0.7521, 0.7193, 0.9304], ["O", 0.2244, 0.8854, 0.8273], ["B", 0.0839, 0.6043, 0.9444], ["O", 0.4493, 0.9614, 0.4398], ["B", 0.8527, 0.2025, 0.5364], ["B", 0.1737, 0.6799, 0.5455], ["O", 0.2477, 0.2162, 0.5551], ["B", 0.0855, 0.2256, 0.9204], ["O", 0.2598, 0.0156, 0.9522], ["Al", 0.8586, 0.1769, 0.7114], ["O", 0.3576, 0.1932, 0.6151], ["B", 0.9829, 0.79, 0.5314], ["O", 0.7129, 0.3688, 0.8642], ["O", 0.92, 0.6724, 0.5277], ["O", 0.4103, 0.748, 0.6424], ["B", 0.2124, 0.9199, 0.865], ["O", 0.6953, 0.0019, 0.9663], ["O", 0.4972, 0.5084, 0.6442], ["B", 0.5378, 0.5031, 0.6069], ["B", 0.5659, 0.2607, 0.7854], ["O", 0.3535, 0.3967, 0.4982], ["B", 0.1591, 0.8932, 0.7188], ["O", 0.4304, 0.6246, 0.8618], ["B", 0.2898, 0.112, 0.6356], ["O", 0.6429, 0.6494, 0.8463], ["B", 0.8924, 0.4374, 0.7096], ["Al", 0.8542, 0.9935, 0.4884], ["Al", 0.7649, 0.4318, 0.5744], ["O", 0.7092, 0.9253, 0.4789], ["O", 0.3266, 0.0013, 0.6464], ["O", 0.6781, 0.2228, 0.8019], ["O", 0.5518, 0.238, 0.9606], ["O", 0.1695, 0.149, 0.6483], ["O", 0.1209, 0.1212, 0.4152], ["O", 0.8767, 0.5122, 0.8616], ["O", 0.7508, 0.1681, 0.6752], ["O", 0.0956, 0.7819, 0.5481], ["O", 0.8815, 0.8712, 0.9883], ["Al", 0.5991, 0.0992, 0.9413], ["O", 0.0599, 0.1275, 0.8951], ["Al", 0.106, 0.2819, 0.5495], ["O", 0.1665, 0.608, 0.5126], ["O", 0.1807, 0.5414, 0.9604], ["O", 0.9869, 0.4937, 0.4559], ["O", 0.8848, 0.4639, 0.6055], ["O", 0.4264, 0.8479, 0.565], ["O", 0.0497, 0.6993, 0.8174], ["Al", 0.6089, 0.2402, 0.5795], ["O", 0.8133, 0.1366, 0.5057], ["O", 0.7386, 0.4965, 0.8055], ["O", 0.1034, 0.8729, 0.7527], ["Al", 0.0671, 0.493, 0.5014], ["O", 0.3146, 0.4501, 0.8446], ["O", 0.5126, 0.5982, 0.5797], ["O", 0.4035, 0.6417, 0.7166], ["O", 0.469, 0.7218, 0.5091], ["O", 0.8981, 0.9787, 0.9032], ["O", 0.8768, 0.8354, 0.8122], ["O", 0.4689, 0.2298, 0.5565], ["O", 0.9413, 0.9864, 0.445], ["B", 0.9506, 0.7556, 0.831], ["O", 0.8171, 0.1059, 0.8463], ["Al", 0.7187, 0.6602, 0.7208], ["O", 0.654, 0.1351, 0.6131], ["O", 0.5614, 0.7129, 0.9645], ["B", 0.6808, 0.6147, 0.8098], ["Al", 0.5725, 0.6147, 0.5272], ["B", 0.9412, 0.5966, 0.8828], ["Al", 0.0809, 0.3165, 0.66], ["B", 0.7304, 0.8072, 0.4768], ["O", 0.7658, 0.8225, 0.725], ["O", 0.6469, 0.7051, 0.6752], ["B", 0.4019, 0.5317, 0.8349], ["O", 0.9138, 0.7238, 0.8721], ["O", 0.5524, 0.4836, 0.4995], ["O", 0.7853, 0.7503, 0.4449], ["O", 0.6183, 0.1244, 0.4139], ["O", 0.5051, 0.8212, 0.8445], ["B", 0.4537, 0.4462, 0.4794], ["O", 0.0936, 0.9161, 0.8825], ["O", 0.3122, 0.9566, 0.8859], ["Al", 0.7621, 0.8417, 0.7764], ["O", 0.7265, 0.9653, 0.6506], ["O", 0.456, 0.2259, 0.8009], ["O", 0.1351, 0.2885, 0.8231], ["O", 0.3363, 0.4087, 0.7411], ["Al", 0.7746, 0.0907, 0.7952], ["O", 0.8707, 0.3797, 0.9865], ["O", 0.8349, 0.5426, 0.725], ["O", 0.3506, 0.202, 0.8623], ["O", 0.9251, 0.892, 0.5211], ["O", 0.0341, 0.7069, 0.9614], ["Al", 0.5903, 0.9503, 0.8434], ["O", 0.7366, 0.559, 0.5445], ["O", 0.6076, 0.538, 0.7284], ["Al", 0.7137, 0.4308, 0.7505], ["O", 0.0286, 0.5652, 0.9091], ["Al", 0.39, 0.7168, 0.5909], ["O", 0.5752, 0.3431, 0.7561], ["Al", 0.8168, 0.8278, 0.9019], ["B", 0.7893, 0.0427, 0.884], ["B", 0.3488, 0.9998, 0.9223], ["O", 0.6155, 0.4074, 0.5947], ["Al", 0.6901, 0.2139, 0.8584], ["O", 0.9684, 0.2017, 0.5504], ["Al", 0.2439, 0.3223, 0.8634], ["O", 0.3611, 0.9069, 0.5002], ["O", 0.8582, 0.0881, 0.7536], ["B", 0.7098, 0.0896, 0.6459], ["O", 0.2523, 0.6577, 0.576], ["O", 0.0316, 0.222, 0.9574], ["Al", 0.6636, 0.8699, 0.6846], ["O", 0.6166, 0.6211, 0.4139], ["O", 0.2666, 0.6953, 0.7674], ["O", 0.0073, 0.1746, 0.687], ["O", 0.0172, 0.4358, 0.5493], ["O", 0.5471, 0.1084, 0.8522]]}, "definitions": "The barrier for holes is the channel's valence edge less the insulator's, and that for electrons is the insulator's conduction edge less the channel's. By our own rule, the glass's valence edge passes over one filled level for every 20 anions, which in oxides usually puts it 0.2 to 0.7 eV under the highest, and with nitrogen can put it further. Its conduction edge passes over up to as many empty levels that are spread over fewer than ten atoms.", "run_times": ["r²SCAN and HSE06 on the channel's crystal in our DFT code (8 atoms): 26 s on 16 vCPUs (Intel Xeon).", "melt, quench and vibrations of the glass with PET-MAD, 6 runs (125 atoms): 2,730 to 4,845 s each on 4 vCPUs (AMD EPYC).", "r²SCAN relaxation of the glass in our DFT code, 6 runs (125 atoms): 120 to 436 s each on 16 vCPUs (AMD EPYC, Intel Xeon).", "levels of the glass in our DFT code, once with HSE06 and twice with dielectric-dependent PBE0, 6 runs (125 atoms): 251 to 324 s each on 16 vCPUs (AMD EPYC, Intel Xeon).", "melt and quench of the insulator on the channel with PET-MAD, 10 runs (249 atoms): 759 to 1,491 s each on 16 vCPUs (AMD EPYC, Intel Xeon).", "r²SCAN relaxation of the stack in our DFT code, 10 runs (249 atoms): 103 to 254 s each on 16 vCPUs (AMD EPYC, Intel Xeon)."]}